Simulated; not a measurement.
{"formula": "SrMgRu2Ge2", "space_group": "P4mm", "property": "Bader charges", "method": {"name": "r²SCAN, with Bader's analysis of the density", "program": "our DFT code", "known_error": "In our tests on over 100 crystals, our DFT code's and VASP's mean charges of an element differed by 0.01 e in the median, and by about 0.3 e at most, in perchlorates, where our DFT code's match a calculation with all the electrons."}, "notes": ["Sites are numbered by element in the order of the structure's list, and are given only where an element's atoms differ by 0.05 e or more.", "A Bader charge is not an oxidation state: in a salt it's usually smaller, and in an alloy it also counts how the atoms share the space.", "Our own script averages the atoms' charges, and gives any maximum of the density on a bond between two like atoms of a non-metal or metalloid to those atoms.", "Electrons between the atoms, as in an electride, count as an atom's unless the density has a maximum there."], "values": {"mean_charges_e": {"Sr": 1.33, "Mg": 1.46, "Ru": -0.8, "Ge": -0.6}, "charges_of_unlike_sites_e": {"Ge1": -0.5, "Ge2": -0.7}, "mean_basin_volumes_Å3": {"Sr": 19.7, "Mg": 9.3, "Ru": 20.7, "Ge": 25.9}}, "structure": {"cell": {"a": 4.308, "c": 6.589}, "sites": [["Sr", "1a", 0, 0, 0], ["Mg", "1b", 0.5, 0.5, 0.3714], ["Ru", "2c", 0.5, 0, 0.645], ["Ge", "1a", 0, 0, 0.4774], ["Ge", "1b", 0.5, 0.5, 0.8409]], "relaxed_in": "r²SCAN", "starting_structure": "a calculated one from the Open Quantum Materials Database"}, "ground_state": {"method": "r²SCAN", "program": "our DFT code", "energy_above_hull_meV_per_atom": 53, "magnetic_order": "none"}, "run_times": {"this_property": ["Our DFT code, r²SCAN single point with Bader charges (6 atoms, 720 k-points): 22 s on 4 vCPUs (AMD EPYC)."]}}